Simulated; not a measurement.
{"formula": "PbO", "space_group": "Pbcm", "property": "shifts of the vibrations at Γ with pressure", "method": {"name": "harmonic modes at Γ, from force constants by displacements in r²SCAN+rVV10, in cells with 2% less and more volume, with the shape and atoms relaxed", "program": "The DFT code, with our own scripts for the modes and their slopes", "known_error": "In our tests on 14 insulators without moments, half of 62 measured slopes, all under 10 cm⁻¹ per GPa, were met within 0.4, and nine in ten within 1.1."}, "notes": ["A Grüneisen parameter is −d ln ν/d ln V, and a slope is that times the frequency over the bulk modulus, both at zero pressure and 0 K.", "In our tests, two codes' Grüneisen parameters differed by up to 0.15 for lines above 170 cm⁻¹, and mostly by up to 0.4 for those from 90 to 150, and none under 90 was compared. For a line near 90 cm⁻¹ that pressure softens fast, they were −5.9 and −4.4.", "Polar modes are taken at their transverse frequencies.", "The vibrations are calculated without spin–orbit coupling, which can shift them with such heavy atoms.", "The remaining notes are on the crystal's structure and ground state.", "The gap in r²SCAN+rVV10 is typically 20 to 30% too narrow, by our tests.", "With spin–orbit coupling a gap in r²SCAN+rVV10 is usually too narrow, so it needn't be nearer the real one than the gap without."], "caution": "Some of these results are doubtful; see the notes after them.", "structure": {"cell": {"a": 5.93, "b": 5.509, "c": 4.706}, "sites": [["Pb", "4d", 0.2298, 0.0109, 0.25], ["O", "4d", 0.1329, 0.407, 0.25]], "relaxed_in": "r²SCAN+rVV10", "starting_structure": "a measured one from the Crystallography Open Database"}, "values": {"highest_mode_slope_cm-1_per_GPa": -8.6, "highest_mode_gruneisen_parameter": -0.48, "least_gruneisen_parameter_of_modes_from_50_cm-1": -0.48, "modes": [{"frequency_cm-1": 57, "symmetry": "B2g", "allowed_in": "Raman", "gruneisen_parameter": 1.0, "slope_cm-1_per_GPa": 2.2, "kinetic_energy_and_motion": "Pb 100%"}, {"frequency_cm-1": 60, "symmetry": "B2u", "allowed_in": "infrared", "gruneisen_parameter": 0.8, "slope_cm-1_per_GPa": 1.8, "kinetic_energy_and_motion": "Pb 91%"}, {"frequency_cm-1": 67, "symmetry": "Au", "allowed_in": "neither Raman nor infrared", "gruneisen_parameter": 1.0, "slope_cm-1_per_GPa": 2.6, "kinetic_energy_and_motion": "Pb 100%"}, {"frequency_cm-1": 72, "symmetry": "B1g", "allowed_in": "Raman", "gruneisen_parameter": 0.1, "slope_cm-1_per_GPa": 0.3, "kinetic_energy_and_motion": "Pb 96%"}, {"frequency_cm-1": 74, "symmetry": "B1u", "allowed_in": "infrared", "gruneisen_parameter": 3.9, "slope_cm-1_per_GPa": 11.5, "kinetic_energy_and_motion": "O 93%; stretches Pb–O"}, {"frequency_cm-1": 89, "symmetry": "B3g", "allowed_in": "Raman", "gruneisen_parameter": 0.9, "slope_cm-1_per_GPa": 3.2, "kinetic_energy_and_motion": "Pb 100%"}, {"frequency_cm-1": 90, "symmetry": "Ag", "allowed_in": "Raman", "gruneisen_parameter": 0.3, "slope_cm-1_per_GPa": 1.1, "kinetic_energy_and_motion": "Pb 98%"}, {"frequency_cm-1": 104, "symmetry": "B1g", "allowed_in": "Raman", "gruneisen_parameter": 0.1, "slope_cm-1_per_GPa": 0.6, "kinetic_energy_and_motion": "Pb 97%"}, {"frequency_cm-1": 129, "symmetry": "B3u", "allowed_in": "infrared", "gruneisen_parameter": 0.2, "slope_cm-1_per_GPa": 1.0, "kinetic_energy_and_motion": "Pb 100%"}, {"frequency_cm-1": 147, "symmetry": "Ag", "allowed_in": "Raman", "gruneisen_parameter": 0.3, "slope_cm-1_per_GPa": 1.7, "kinetic_energy_and_motion": "Pb 99%"}, {"frequency_cm-1": 233, "symmetry": "B2g", "allowed_in": "Raman", "gruneisen_parameter": 0.72, "slope_cm-1_per_GPa": 6.8, "kinetic_energy_and_motion": "O 100%; stretches Pb–O"}, {"frequency_cm-1": 292, "symmetry": "B2u", "allowed_in": "infrared", "gruneisen_parameter": -0.1, "slope_cm-1_per_GPa": -1.2, "kinetic_energy_and_motion": "O 88%"}, {"frequency_cm-1": 296, "symmetry": "Au", "allowed_in": "neither Raman nor infrared", "gruneisen_parameter": 0.06, "slope_cm-1_per_GPa": 0.7, "kinetic_energy_and_motion": "O 100%; stretches Pb–O"}, {"frequency_cm-1": 300, "symmetry": "Ag", "allowed_in": "Raman", "gruneisen_parameter": 0.12, "slope_cm-1_per_GPa": 1.4, "kinetic_energy_and_motion": "O 99%"}, {"frequency_cm-1": 329, "symmetry": "B1g", "allowed_in": "Raman", "gruneisen_parameter": 0.26, "slope_cm-1_per_GPa": 3.5, "kinetic_energy_and_motion": "O 96%"}, {"frequency_cm-1": 359, "symmetry": "B2u", "allowed_in": "infrared", "gruneisen_parameter": 0.01, "slope_cm-1_per_GPa": 0.2, "kinetic_energy_and_motion": "O 96%; stretches Pb–O"}, {"frequency_cm-1": 363, "symmetry": "B3g", "allowed_in": "Raman", "gruneisen_parameter": 0.32, "slope_cm-1_per_GPa": 4.7, "kinetic_energy_and_motion": "O 100%; stretches Pb–O"}, {"frequency_cm-1": 363, "symmetry": "B3u", "allowed_in": "infrared", "gruneisen_parameter": 0.22, "slope_cm-1_per_GPa": 3.1, "kinetic_energy_and_motion": "O 98%"}, {"frequency_cm-1": 401, "symmetry": "Ag", "allowed_in": "Raman", "gruneisen_parameter": 0.11, "slope_cm-1_per_GPa": 1.8, "kinetic_energy_and_motion": "O 98%; stretches Pb–O"}, {"frequency_cm-1": 432, "symmetry": "B1g", "allowed_in": "Raman", "gruneisen_parameter": -0.26, "slope_cm-1_per_GPa": -4.6, "kinetic_energy_and_motion": "O 97%; stretches Pb–O"}, {"frequency_cm-1": 443, "symmetry": "B3u", "allowed_in": "infrared", "gruneisen_parameter": -0.48, "slope_cm-1_per_GPa": -8.6, "kinetic_energy_and_motion": "O 94%; stretches Pb–O"}], "bulk_modulus_GPa": 25, "percent_change_of_axes_for_1_percent_of_volume": {"a": 0.58, "b": 0.38, "c": 0.04}}, "measured": ["Measured: bulk modulus 23 GPa (massicot, compression).", "Measured: bulk modulus 23 GPa (massicot (β-PbO), 298 K, isothermal)."], "ground_state": {"method": "r²SCAN+rVV10", "program": "dft", "energy_above_hull_meV_per_atom": 0, "magnetic_order": "none"}, "notes_on_the_results": {"notes": ["In its harmonic spectrum, by frozen waves, a mode at Γ or on the zone's boundary is too soft, beside the calculation's noise, to be sure of its frequency or that it's real."]}, "run_times": {"this_property": ["r²SCAN+rVV10 relaxation in a fixed cell, 6 runs (8 atoms, 240 k-points): from 5 s (1 step) to 15 s (4 steps) on 16 vCPUs (AMD EPYC), summing to 52 s.", "r²SCAN+rVV10 finite-difference Γ-point phonons with their ground state, 3 runs (8 atoms, 96 k-points): 16 to 35 s each on 16 vCPUs (AMD EPYC), summing to 84 s.", "Together these used 36 vCPU-minutes."]}}